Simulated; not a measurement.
{"property": "adsorption energy", "adsorbate": "Ti(OiPr)4", "adsorbate_name": "tetraisopropoxotitanium", "adsorbate_formula": "C12H28O4Ti", "surface": "a free monolayer of MoS₂", "series": ["Adsorption of compounds of Ti on a free monolayer of MoS₂, changing the ligands", "Adsorption of Ti(OiPr)4 on layered materials, changing the material"], "definition": "The energy of the slab with one adsorbate, less those of the relaxed clean slab and the free adsorbate, so that a negative one means binding. It has no zero-point, thermal or spin–orbit term.", "method": "Plane-wave PAW DFT, with a dipole correction and Gaussian smearing of 0.01 eV, extrapolated to none. r²SCAN+rVV10 relaxed the slabs at a cutoff of 570 eV with a shifted 2×2 mesh. rev-vdW-DF2, RPBE-D3, HSE06-D3 and ωB97M-V are self-consistent single points on those structures, at 510 eV (570 for ωB97M-V). D3 is the dftd3 library's, with zero damping for RPBE and Becke–Johnson damping for HSE06. The free adsorbate is in a box, at Γ, relaxed from a conformer that the learned potential OrbMol chose. The DFT code's cutoffs are the middle of a smooth edge, and its single points have its search for lower electronic states. The slab's runs have no spin, and that with the adsorbate was tested for a magnetic state.", "slab": "The sheet has the bulk crystal's lattice, and one atom is held so that it can't drift. Its cell has 32 S and 16 Mo, and one adsorbate on one side, which is 0.72 per nm².", "search": "The learned potential PET-MAD with D3 and another learned potential proposed poses from 240 starts and 48 further moves. DFT took a few steps in 10 trials, and went on to relax 4. The search was for the whole molecule, and didn't look for its reactions, whose products may lie much lower. Starts were put in contact, so a barrier may lie between the gas and a structure here.", "known_errors": "Against 9 measured energies of hydrocarbons, N₂ and CO on graphite or graphene, r²SCAN+rVV10 passed our check. It missed them by 0.01 eV on average (3% of their mean), and changes between like cases by 0.02 eV (7%). The other methods' errors in the energies were 6% in rev-vdW-DF2 and 6% in RPBE-D3. None of those adsorbates had Ti, so this case counts as unchecked. In 76 adsorptions of molecules on silicon and, less often, its oxide and nitride, mostly weak ones, the mean differences from our values corrected to CCSD(T) were 8% (0.05 eV) for r²SCAN+rVV10, 10% for rev-vdW-DF2, 12% for ωB97M-V, 15% for RPBE-D3 and 17% for HSE06-D3. In 70 random cases, two searches that were at least as thorough as this one differed by over 0.05 eV in five (by up to 1.2 eV, or about 50%), and in a sixth only one of them found a minimum with the molecule whole. So a lower structure is missed in a few per cent or more. In 25 cases, 1.3 to 2 times the area moved the energy by 0.02 eV on average (1%), and 0.19 at most. In 27 cases on nine crystalline faces, a slab half as thick again moved it by 0.01 eV on average (1%) and 0.08 at most, but on rutile TiO₂(110) the thickness moved it by up to 0.3 eV (12%).", "adsorption_energy_eV": {"r²SCAN+rVV10": -0.99, "rev-vdW-DF2": -0.96, "RPBE-D3": -1.05, "HSE06-D3": -1.42, "ωB97M-V": -1.21}, "agreement": "The 5 functionals agree on the sign. They span 0.46 eV, or 46% of r²SCAN+rVV10's value.", "log10_of_the_desorption_rate_per_s": {"about": "Only an estimate, which takes the binding energy for the barrier. Its prefactor of 1e16 per second is assumed, and could be off by two or three powers of ten. Each 0.1 eV of error in the energy is about another, and r²SCAN+rVV10 mostly binds too strongly, so the true rate is probably higher, and may lie outside the range. A reaction may come first.", "150 °C": {"r²SCAN+rVV10": 4, "range_over_the_functionals": [-1, 5]}, "300 °C": {"r²SCAN+rVV10": 7, "range_over_the_functionals": [4, 8]}}, "in_r²SCAN+rVV10": {"geometry": {"about": "A bond here is a distance within 0.4 Å of the sum of two covalent radii, or 0.3 Å with H.", "binding": "No atom of it is within bonding distance of the surface, and it has no ordinary hydrogen bond.", "pair_that_comes_nearest_to_a_bond_ang": {"adsorbate Ti to surface S": 3.42}, "height_of_its_lowest_O_over_the_outermost_S_ang": 2.72, "its_most_changed_bonds_free_and_adsorbed_ang": {"Ti–O": [[1.801, 1.813], [1.806, 1.797], [1.814, 1.822], [1.796, 1.795]]}, "largest_move_in_the_slab_but_for_H_ang": {"S": 0.02}, "shortest_distance_to_its_periodic_images_ang": 3.54}, "parts_of_the_energy_eV": {"straining_the_slab": 0.0, "straining_the_adsorbate": 0.06, "between_its_periodic_images_without_the_slab": -0.02, "joining_the_two_in_those_shapes": -1.03}, "rVV10's_term_within_the_whole_eV": -0.79, "bader_charges_e": {"net_on_the_adsorbate's_atoms": 0.0}, "dipole_of_the_free_adsorbate_debye": 1.78, "shift_of_the_vacuum_level_on_adsorption_eV": -0.6, "structure": {"about": "In Å, from the slab's nearest atom, with z along the outward normal.", "cell_ang": [[12.693, 0.0, 0.0], [-6.346, 10.992, 0.0], [0.0, 0.0, 27.0]], "adsorbate": ["Ti 1.62 -2.78 3.41", "C 0.38 0.73 3.86", "C 1.66 0.38 3.13", "C 2.88 1.09 3.68", "O 1.88 -1.02 3.18", "H -0.46 0.17 3.44", "H 0.47 0.51 4.92", "H 0.16 1.80 3.75", "H 1.55 0.65 2.07", "H 3.02 0.85 4.74", "H 3.78 0.79 3.14", "H 2.76 2.17 3.59", "C -0.87 -5.24 4.02", "C -1.16 -4.05 3.12", "C -2.13 -3.06 3.75", "O 0.04 -3.40 2.77", "H -0.17 -5.92 3.53", "H -0.42 -4.91 4.96", "H -1.79 -5.79 4.25", "H -1.60 -4.43 2.19", "H -2.29 -2.22 3.07", "H -3.09 -3.54 3.95", "H -1.72 -2.68 4.69", "C 2.63 -3.11 7.36", "C 1.76 -2.30 6.41", "C 0.38 -2.03 6.98", "O 1.63 -3.01 5.19", "H 2.76 -2.58 8.31", "H 2.16 -4.07 7.57", "H 3.61 -3.29 6.93", "H 2.26 -1.34 6.20", "H -0.13 -2.97 7.18", "H -0.22 -1.45 6.28", "H 0.45 -1.46 7.92", "C 4.16 -5.38 4.06", "C 4.28 -4.18 3.13", "C 5.04 -3.02 3.76", "O 2.99 -3.75 2.73", "H 5.15 -5.74 4.34", "H 3.62 -6.18 3.55", "H 3.61 -5.10 4.96", "H 4.81 -4.49 2.22", "H 6.07 -3.32 4.01", "H 5.08 -2.17 3.08", "H 4.55 -2.70 4.68"], "nearest_atoms_of_the_slab": ["S 0.00 0.00 0.00", "S 3.19 0.00 0.00", "S -1.58 -2.73 0.00", "S 4.76 -2.73 0.00", "S 6.35 -5.49 0.01", "S -3.17 -5.49 0.01", "S 0.01 -5.49 0.01", "S 3.18 -5.49 0.01", "S 1.59 2.75 0.01", "S 1.59 -2.73 0.00", "Mo 1.59 0.92 -1.55", "Mo -1.58 -4.57 -1.54", "Mo 4.77 -4.57 -1.54", "S 4.77 2.75 0.01", "S -3.17 0.01 0.01"]}}, "orbital_levels_from_the_vacuum_eV": {"about": "A thin slab's edges differ from a thick crystal's, and may be those of either face. An empty level within 1.2 eV of the vacuum is left out.", "r²SCAN+rVV10": {"clean_slab_over_the_whole_zone": {"highest_filled": -6.16, "lowest_empty": -4.4}, "free_adsorbate": {"highest_filled": -6.15, "lowest_empty": -1.46}, "clean_slab_on_the_mesh": {"highest_filled": -6.19, "lowest_empty": -4.34}, "with_the_adsorbate_on_the_mesh": {"highest_filled": -5.57, "lowest_empty": -3.74, "shares_of_those_on_the_adsorbate": [0.02, 0.0]}}, "HSE06": {"clean_slab_over_the_whole_zone": {"highest_filled": -6.38, "lowest_empty": -4.23}, "free_adsorbate": {"highest_filled": -6.95}, "clean_slab_on_the_mesh": {"highest_filled": -6.44, "lowest_empty": -4.16}, "with_the_adsorbate_on_the_mesh": {"highest_filled": -5.88, "lowest_empty": -3.61, "shares_of_those_on_the_adsorbate": [0.02, 0.0]}}}, "runs_below": "They are those on the slab with its adsorbate, and any that ran out of memory. The references' had like inputs, and are left out with their warnings. The first steps were stopped after six on purpose, which the DFT code can call a failure.", "run_times": ["relaxations with a learned potential, and not DFT (93 atoms): 42 s on one shared H100.", "search for poses with the learned potential PET-MAD-S 1.6.0 and D3 (93 atoms): 1,746 s on 16 vCPUs (AMD EPYC).", "r²SCAN+rVV10 first steps from several poses in the DFT code, 3 runs (93 atoms): 349 to 830 s each on 8 vCPUs (AMD EPYC).", "r²SCAN+rVV10 relaxation, 4 runs (93 atoms): 156 to 282 s each on 8 vCPUs (AMD EPYC).", "run in the DFT code that needed more memory, 2 runs: 322 to 346 s each on 8 vCPUs (AMD EPYC).", "r²SCAN+rVV10 single point, 2 runs (93 atoms): 400 to 707 s each on 16 vCPUs (AMD EPYC, Intel Xeon).", "rev-vdW-DF2 and RPBE single points (93 atoms): 82 s on 8 vCPUs (AMD EPYC).", "HSE06 single point (93 atoms): 23 s on one H200.", "ωB97M-V single point (93 atoms): 54 s on one H200."]}